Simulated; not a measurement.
{"formula": "Co3FeN4", "space_group": "I-42m", "property": "magnetic ground state among collinear orders", "method": {"name": "r²SCAN", "program": "dft", "known_error": "On metals of V to Ni other than oxides and halides in our tests, it told rightly whether a magnet has a net moment or is an antiferromagnet in 82 of 96, made strong magnets' net moments 14% too large on average, and gave moments to 13 of 22 that have no magnetic order. Its competing phases and elements may have used any of our builds. Put on one zero, their energies agreed within 0.13 meV per atom in nine of ten, but about one magnetic run in fifty ended in another state."}, "notes": ["The moments are spins alone, and a site's is that within a sphere whose radius is about 0.4 of its atom's shortest bond.", "A label such as Co1 counts that element's sites, in the structure's order.", "Moments that are too large can reverse the polarisation's sign, as they do in iron.", "In our tests r²SCAN made most magnetic metals' net moments too large, a few by over half. A weak moment can be several times too large, and even a large one may not be real.", "r²SCAN puts the magnetic metals Cr, Fe and Co too low in energy beside many of their compounds, so this crystal's energy above the hull may be too high."], "caution": "Some of these results are doubtful; see the notes after them.", "structure": {"cell": {"a": 4.225, "c": 8.534}, "sites": [["Co", "2a", 0, 0, 0], ["Co", "4d", 0, 0.5, 0.25], ["Fe", "2b", 0, 0, 0.5], ["N", "8i", 0.2443, 0.2443, 0.3787]], "relaxed_in": "r²SCAN", "starting_structure": "a calculated one from the Alexandria database"}, "values": {"magnetic_order": "ferrimagnetic", "kind_of_order_is_decided_in_this_method": false, "net_moment_μB_per_formula_unit": 1.3, "magnetisation_T": 0.2, "site_moments_μB": {"Co1": -0.86, "Co2": 1.22, "Fe": -0.34}, "spin_polarisation_at_fermi_level_percent": -3, "list_of_orders": [{"order": "the ground state's order (spins opposed in none of the Co1–Fe pairs at 2.99 Å, none of the Co2–Co2 pairs at 2.99 Å and all of the Co1–Co2 pairs at 2.99 Å)", "energy_meV_per_magnetic_atom": -1.4}, {"order": "Co opposed to Fe (spins opposed in all of the Co1–Fe pairs at 2.99 Å, none of the Co2–Co2 pairs at 2.99 Å and none of the Co1–Co2 pairs at 2.99 Å) (0.7 μB on Fe)", "energy_meV_per_magnetic_atom": 0}, {"order": "spins opposed in all of the Co1–Fe pairs at 2.99 Å, all of the Co2–Co2 pairs at 2.99 Å and half of the Co1–Co2 pairs at 2.99 Å", "energy_meV_per_magnetic_atom": 2.1}]}, "ground_state": {"method": "r²SCAN", "program": "dft", "energy_above_hull_meV_per_atom": 129}, "notes_on_the_results": {"notes": ["By their coarse meshes of k-points, the list's energies can be several meV off.", "The polarisation is averaged over about 0.1 eV, and is negative since it favours the minority spin.", "The magnetic order is undecided, since the lowest states are too close to rank with confidence. One of them has a net moment of 2.1 μB per formula unit, and the values are for another. Spins are opposed in all of the Co1–Co2 pairs at 3.00 Å and in none of the Co1–Co1 pairs at 4.23 Å.", "This is the lowest state found from 19 collinear starts. The list's distances and energies, per Co, are from rougher runs with fewer k-points, on the structure relaxed from parallel spins. With the two compared states relaxed and with the full k-points, this state lies 3.1 meV per Co below the state that parallel spins led to. Some spins of a parallel start turned over by themselves, so there is no relaxed parallel state to compare with. The list leaves out further states, from +21 up."]}}